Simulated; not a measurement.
{"formula": "Ba2ZrTiN4", "space_group": "P4mm", "property": "spin–orbit splittings at the band edges", "method": {"name": "r²SCAN with spin–orbit coupling", "program": "dft", "known_error": "In our tests on 11 semiconductors with no atom heavier than tellurium, r²SCAN's split-off energies were typically 5% under the measured ones (in Carrier and Wei, arXiv:cond-mat/0403409), while its gaps are usually too narrow, and its spin splittings have had only one test against measurement (Sakano et al., arXiv:1205.3005)."}, "notes": ["The bands, and so the gap, were made self-consistent with spin–orbit coupling, with no atom moved.", "The remaining notes are on the crystal's structure and ground state.", "The gap in r²SCAN is typically 20 to 30% too narrow, by our tests."], "structure": {"cell": {"a": 4.066, "c": 8.283}, "sites": [["Ba", "1a", 0, 0, 0], ["Ba", "1b", 0.5, 0.5, 0.3191], ["Zr", "1a", 0, 0, 0.5948], ["Ti", "1b", 0.5, 0.5, 0.7635], ["N", "1a", 0, 0, 0.3531], ["N", "1b", 0.5, 0.5, 0.9816], ["N", "2c", 0.5, 0, 0.6924]], "relaxed_in": "r²SCAN", "starting_structure": "a calculated one from the Open Quantum Materials Database"}, "values": {"r²SCAN_gap_without_the_coupling_eV": 1.19, "r²SCAN_gap_with_the_coupling_eV": 1.14, "valence_top_at": "Z", "conduction_bottom_at": "Γ", "valence_spin_splitting_meV": 0, "valence_spin_splitting_coefficient_α_eV_Å": "under 0.05", "conduction_spin_splitting_meV": 0, "conduction_spin_splitting_coefficient_α_eV_Å": "under 0.05"}, "ground_state": {"method": "r²SCAN", "program": "dft", "energy_above_hull_meV_per_atom": 8, "magnetic_order": "none"}, "notes_on_the_results": {"notes": ["Without the coupling, neither edge is a threefold level that lies clear of the other bands, so no split-off energy is given.", "Spins at the valence edge: the band's two branches lie within 1 meV of each other. Near Z they have no splitting that is linear in k, or one with a coefficient under 0.05 eV Å. The fit gives about 0.010, which is too small to be resolved here.", "Spins at the conduction edge: the band's two branches lie within 1 meV of each other. Near Γ they have no splitting that is linear in k, or one with a coefficient under 0.05 eV Å. The fit gives about 0.009, which is too small to be resolved here."]}, "run_times": {"this_property": ["r²SCAN+SOC single point with band energies (8 atoms, 64 k-points, with a search for the band edges over many further k-points): 18 s on 16 vCPUs (AMD EPYC)."]}}